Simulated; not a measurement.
{"formula": "Ti12In3Ga", "space_group": "P4/mmm", "property": "relaxed structure and formation energy", "method": {"name": "r²SCAN", "program": "dft", "known_error": "On alloys and other crystals with few anions or none in our tests, it missed measured formation enthalpies by 0.05 eV per atom and volumes by 1.5% on average. Its competing phases and elements may have used any of our builds. Put on one zero, their energies agreed within 0.13 meV per atom in nine of ten, but about one magnetic run in fifty ended in another state."}, "notes": ["A learned potential took the relaxation's first steps, and DFT finished it. No distortion of lower symmetry was looked for, except any that an order of spins or orbitals brings, so the crystal may be unstable against one.", "The hull is built from a list of measured and predicted phases of these elements, in the same method. Most of those were relaxed by a learned potential and then loosely by DFT, which in a few left the potential's cell as it was.", "In our tests the cohesive energies of 22 transition metals missed by 0.4 eV per atom on average, and a compound carries its elements' errors in proportion.", "The states at the Fermi level are averaged over about 0.1 eV.", "A label such as Ti1 counts that element's sites, in the structure's order.", "The formation energy is relative to ω-Ti (lower in r²SCAN than its usual form), tetragonal In and α-Ga.", "Our list of phases has no other structure of this formula, so none was compared.", "r²SCAN can give a metal moments that are too large, or that the real one lacks, and can choose the wrong order."], "values": {"formation_energy_eV_per_atom": -0.222, "energy_above_hull_meV_per_atom": 12, "cohesive_energy_eV_per_atom": 4.36, "band_gap_eV": 0.0, "states_at_fermi_level_per_eV_per_atom": 0.6, "unenhanced_sommerfeld_coefficient_mJ_per_K2_per_mol_of_atoms": 1.41, "density_g_per_cm3": 5.63, "volume_Å3_per_atom": 18.22, "magnetic_order": "ferromagnetic", "kind_of_order_is_decided_in_this_method": true, "net_moment_μB_per_formula_unit": 18.01, "dimensions_of_bonding": 3, "is_polar": false, "nearest_neighbours_Å": {"Ti–Ga": 2.86, "Ti–Ti": 2.86, "Ti–In": 2.96}, "neighbours": {"Ti1 and Ti3": "4 In at 2.96 Å and 8 Ti at 2.97 to 3.00 Å [cuboctahedron]", "Ti2": "8 Ti at 2.86 Å and 4 Ga at 2.96 Å [cuboctahedron]", "Ti4": "8 Ti (4 at 2.96, 2 at 2.99 and 2 at 3.00 Å) and 4 In (2 at 2.98 and 2 at 2.99 Å) [cuboctahedron]", "Ti5": "8 Ti (2 at 2.86, 4 at 2.96 and 2 at 2.97 Å), 2 Ga at 2.86 Å and 2 In at 2.99 Å [cuboctahedron]", "In1 and In2": "12 Ti at 2.96 to 2.99 Å [cuboctahedron]", "Ga": "12 Ti (8 at 2.86 and 4 at 2.96 Å) [cuboctahedron]"}, "lowest_mixture_of_other_formulas": [{"formula": "Ti3In", "space_group": "I4/mmm", "share_of_atoms": 0.75, "formation_energy_eV_per_atom": -0.197, "structure_is_from": "the Materials Project"}, {"formula": "Ti3Ga", "space_group": "P6_3/mmc", "share_of_atoms": 0.25, "formation_energy_eV_per_atom": -0.346, "structure_is_from": "the Materials Project"}], "energy_above_that_mixture_meV_per_atom": 12}, "structure": {"cell": {"a": 4.18, "c": 16.681}, "sites": [["Ti", "1a", 0, 0, 0], ["Ti", "1b", 0, 0, 0.5], ["Ti", "2g", 0, 0, 0.2568], ["Ti", "4i", 0, 0.5, 0.1279], ["Ti", "4i", 0, 0.5, 0.3829], ["In", "1c", 0.5, 0.5, 0], ["In", "2h", 0.5, 0.5, 0.2551], ["Ga", "1d", 0.5, 0.5, 0.5]], "relaxed_in": "r²SCAN", "before_relaxation": {"source": "a calculated one from the Alexandria database", "space_group": "P4/mmm", "cell": {"a": 4.131, "c": 16.481}, "sites": [["Ti", "1a", 0, 0, 0], ["Ti", "1b", 0, 0, 0.5], ["Ti", "2g", 0, 0, 0.2544], ["Ti", "4i", 0, 0.5, 0.1272], ["Ti", "4i", 0, 0.5, 0.3824], ["In", "1c", 0.5, 0.5, 0], ["In", "2h", 0.5, 0.5, 0.2544], ["Ga", "1d", 0.5, 0.5, 0.5]]}}, "run_times": {"relaxation_and_ground_state": ["The learned potential PET-MAD, first guess at the structure, which DFT may not use (16 atoms): 15 s on 4 vCPUs (AMD EPYC).", "r²SCAN single point, 3 runs (16 atoms): from 10 s (196 k-points, light settings) to 24 s (32 k-points, spin-polarised) on 4 vCPUs (AMD EPYC), summing to 56 s.", "r²SCAN single point, 42 runs (spin-polarised): from 9 s (16 atoms, 196 k-points, light settings) to 1.9 min (16 atoms, 768 k-points) on 16 vCPUs, summing to 30 min.", "r²SCAN relaxation, 10 runs (16 atoms, 243 k-points, spin-polarised): from 25 s (5 steps) to 1.7 min (11 steps) on 16 vCPUs, summing to 10 min.", "r²SCAN single point (16 atoms, 196 k-points, spin-polarised, light settings): 3.1 min on 16 vCPUs (AMD EPYC).", "r²SCAN single point with band energies (16 atoms, 726 k-points, bands at 102 k-points, spin-polarised): 52 s on 16 vCPUs (AMD EPYC).", "Together these used 12 vCPU-hours."]}}